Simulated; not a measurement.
{"formula": "CsBiBr4", "space_group": "P2_1/c", "property": "orbital make-up of the electronic states", "method": {"name": "r²SCAN+rVV10, with Löwdin's projections of the states", "program": "our DFT code", "known_error": "In our tests on 61 crystals, our DFT code and VASP agreed within 0.05 eV on a centre and 1 point on a share nine times in ten, but another choice of orbitals often changes a share by 10 to 60% of itself, and typically moves a centre by 0.1 eV, or by 0.3 for an early metal's d and 0.7 for a metal's p."}, "notes": ["Our DFT code projects the states on free atoms' orbitals, made orthogonal by Löwdin's method, and our own script averages over energy, so counts and shares are approximate.", "A shell's centre is the mean energy of the middle 80% of its filled states, over all its element's atoms, and its marks are the means around their 10% and 90% points. Its count includes its share of the bonds, so a formally empty shell has one too.", "Energies are from the valence-band top, and states are counted down to −17 eV. A shell may have gaps between its marks, so its centre is a mean and needn't be a level. Weight in a distant band can pull a mark far out, and the centre too.", "The shares of the highest filled and the lowest empty state are means over any states that are degenerate with them. Those within 0.3 eV can differ, since a flatter band nearby can outweigh that state.", "The rest of the states lies in shells that aren't named, such as most elements' outer s, or in no orbital, as between the atoms. Most metals' empty p shells aren't projected on, so their neighbours' counts and shares take in part of that weight.", "The empty d shell of Cs isn't projected on, so the other atoms' shares take in part of that weight.", "These states are calculated without spin–orbit coupling, which would split Bi 6p, Br 4p and Cs 5p.", "The remaining notes are on the crystal's structure and ground state.", "Without spin–orbit coupling, the gap in r²SCAN+rVV10 of a compound of Pb, Bi or Po can be far wider than the real one, as it is in PbTe and Bi₂Te₃.", "With spin–orbit coupling a gap in r²SCAN+rVV10 is usually too narrow, so it needn't be nearer the real one than the gap without."], "caution": "The crystal's structure or ground state is in some doubt; see the notes after the results.", "structure": {"cell": {"a": 10.563, "b": 7.856, "c": 11.62, "beta": 107.01}, "sites": [["Cs", "4e", 0.2507, 0.2463, 0.4348], ["Bi", "4e", 0.2903, 0.7382, 0.2001], ["Br", "4e", 0.086, 0.518, 0.1597], ["Br", "4e", 0.1366, 0.4804, 0.6484], ["Br", "4e", 0.3254, 0.7341, 0.9535], ["Br", "4e", 0.4496, 0.0814, 0.7422]], "relaxed_in": "r²SCAN+rVV10", "starting_structure": "a calculated one from the Alexandria database"}, "values": {"filled_shells": {"Cs 5p": {"electrons_per_atom": 6.0, "centre_eV": -6.77, "lower_mark_eV": -6.8, "upper_mark_eV": -6.7}, "Bi 6s": {"electrons_per_atom": 2.0, "centre_eV": -9.58, "lower_mark_eV": -13.3, "upper_mark_eV": -3.1}, "Bi 6p": {"electrons_per_atom": 2.0, "centre_eV": null, "lower_mark_eV": null, "upper_mark_eV": -2.0}, "Br 4p": {"electrons_per_atom": 5.5, "centre_eV": -1.43, "lower_mark_eV": -3.2, "upper_mark_eV": -0.5}}, "shares_within_0.3_eV_of_the_valence_band_top_percent": {"Br 4p": 87, "Bi 6s": 11, "Bi 6p": 1, "the rest": 1}, "shares_within_0.3_eV_of_the_conduction_band_bottom_percent": {"Bi 6p": 73, "Br 4p": 16, "the rest": 11}, "shares_of_the_highest_filled_state_percent": {"Br 4p": 83, "Bi 6s": 16, "the rest": 1}, "shares_of_the_lowest_empty_state_percent": {"Bi 6p": 77, "Br 4p": 12, "the rest": 11}}, "ground_state": {"method": "r²SCAN+rVV10", "program": "our DFT code", "energy_above_hull_meV_per_atom": 44, "magnetic_order": "none"}, "notes_on_the_results": {"notes": ["Part of Bi 6p lies far down, among the s bands, which pull its lower mark down to −12.9 eV, and can pull its centre too, which comes out at −4.05 eV, so neither is given as a value.", "The highest energy at which Cs 5p holds most of the states is −6.72 eV, and the next band begins 2.55 eV above that.", "The remaining notes are on the crystal's structure and ground state.", "The crystal's relaxation moved far from the starting structure."]}, "run_times": {"this_property": ["Our DFT code, r²SCAN+rVV10 single point with density of states (24 atoms, 36 k-points, 210-point k-mesh for the density of states): 1.8 min on 16 vCPUs (Intel Xeon)."]}}